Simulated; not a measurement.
{"formula": "Rb2AgSb", "space_group": "Cmcm", "property": "orbital make-up of the electronic states", "method": {"name": "r²SCAN+rVV10, with Löwdin's projections of the states", "program": "our DFT code", "known_error": "In our tests on 61 crystals, our DFT code and VASP agreed within 0.05 eV on a centre and 1 point on a share nine times in ten, but another choice of orbitals often changes a share by 10 to 60% of itself, and typically moves a centre by 0.1 eV, or by 0.3 for an early metal's d and 0.7 for a metal's p."}, "notes": ["Our DFT code projects the states on free atoms' orbitals, made orthogonal by Löwdin's method, and our own script averages over energy, so counts and shares are approximate.", "A shell's centre is the mean energy of the middle 80% of its filled states, over all its element's atoms, and its marks are the means around their 10% and 90% points. Its count includes its share of the bonds, so a formally empty shell has one too.", "Energies are from the valence-band top, and states are counted down to −12 eV, or −17 for Rb 4p, Sb 5s and Sb 5p. A shell may have gaps between its marks, so its centre is a mean and needn't be a level. Weight in a distant band can pull a mark far out, and the centre too.", "The shares of the highest filled and the lowest empty state are means over any states that are degenerate with them. Those within 0.3 eV can differ, since a flatter band nearby can outweigh that state.", "These states are calculated without spin–orbit coupling, which would split Rb 4p and Sb 5p.", "The remaining notes are on the crystal's structure and ground state.", "The gap in r²SCAN+rVV10 is typically 20 to 30% too narrow, by our tests."], "caution": "Some of these results are doubtful; see the notes after them.", "values": {"filled_shells": {"Rb 4p": {"electrons_per_atom": 6.0, "centre_eV": -11.91, "lower_mark_eV": -12.1, "upper_mark_eV": -11.7}, "Ag 4d": {"electrons_per_atom": 9.9, "centre_eV": -3.83, "lower_mark_eV": -4.3, "upper_mark_eV": -3.4}, "Sb 5s": {"electrons_per_atom": 1.7, "centre_eV": -8.07, "lower_mark_eV": -8.5, "upper_mark_eV": -5.4}, "Sb 5p": {"electrons_per_atom": 4.5, "centre_eV": -0.82, "lower_mark_eV": -3.0, "upper_mark_eV": -0.1}}, "shares_within_0.3_eV_of_the_valence_band_top_percent": {"Sb 5p": 83, "Ag 4d": 6, "the rest": 11}, "shares_within_0.3_eV_of_the_conduction_band_bottom_percent": {"Sb 5p": 8, "Sb 5s": 2, "Ag 4d": 1, "the rest": 90}, "shares_of_the_highest_filled_state_percent": {"Sb 5p": 85, "Ag 4d": 6, "the rest": 9}, "shares_of_the_lowest_empty_state_percent": {"Sb 5p": 1, "the rest": 99}}, "structure": {"cell": {"a": 10.888, "b": 8.404, "c": 6.443}, "sites": [["Rb", "8g", 0.17, 0.3505, 0.25], ["Ag", "4a", 0, 0, 0], ["Sb", "4c", 0, 0.7433, 0.25]], "relaxed_in": "r²SCAN+rVV10", "starting_structure": "a calculated one, made by putting other elements into a structure from the Materials Project or the Crystallography Open Database and relaxing it with the learned potential PET-OMat"}, "ground_state": {"method": "r²SCAN+rVV10", "program": "our DFT code", "energy_above_hull_meV_per_atom": 0, "magnetic_order": "none"}, "notes_on_the_results": {"notes": ["The highest energy at which Rb 4p holds most of the states is −11.64 eV, and the next band begins 2.95 eV above that.", "The rest of the states lies in shells that aren't named, such as most elements' outer s, or in no orbital, as between the atoms. At the conduction-band bottom it is so large that the named shells are a poor description. Most metals' empty p shells aren't projected on, so their neighbours' counts and shares take in part of that weight."]}, "run_times": {"this_property": ["Our DFT code, r²SCAN+rVV10 single point with density of states (8 atoms, 4×4×4 k-mesh, 9×9×9 k-mesh for the density of states): 35 s on 16 vCPUs (Intel Xeon)."]}}